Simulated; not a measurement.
{"formula": "C12H9ClN2S", "space_group": "P-1", "property": "refractive index and optical absorption", "method": {"name": "r²SCAN+rVV10 by independent particles, moved to HSE06's gap, without excitons, local fields, phonons or spin–orbit coupling", "program": "dft", "known_error": "In our tests on three crystals of molecules or rare-gas atoms the refractive index was 6 to 9% too high, partly because their relaxed cells are denser than the measured ones."}, "notes": ["Local fields, which are strong in a molecule or a molecular ion, would lower the index most along its bonds, and can halve the birefringence.", "The onsets rest on HSE06's gap, which is too narrow in such crystals, and leave out excitons, which lower a real edge and so take back much of that error, or reverse it. In our two tests, that gap lay 0.3 and 0.4 eV above the measured edge of absorption.", "Coordinates of k are in the reciprocal axes of the conventional cell.", "The remaining notes are on the crystal's structure and ground state.", "In a crystal of molecules, the gap in r²SCAN+rVV10 was typically 35 to 45% narrower than by G₀W₀ in our tests."], "values": {"refractive_index_at_long_wavelengths": 1.89, "electronic_permittivity": 3.56, "refractive_index_at_589_nm": 1.96, "refractive_index_at_589_nm_by_polarisation": {"at 28° from b": 1.57, "at 19° from a": 1.97, "at 36° from c": 2.29}, "birefringence_at_long_wavelengths": 0.61, "birefringence_at_589_nm": 0.724, "abbe_number": 14, "onset_of_direct_absorption_at_1_per_μm_eV": 3.81, "onset_above_band_gap_eV": 0.08, "onset_of_direct_absorption_at_10_per_μm_eV": 3.9, "direct_absorption_at_589_nm_per_μm": 0, "efficiency_of_an_ideal_solar_cell_0.5_μm_thick_by_direct_absorption_percent": 0.2}, "structure": {"cell": {"a": 6.933, "b": 7.555, "c": 10.327, "alpha": 92.74, "beta": 89.79, "gamma": 98.96}, "sites": [["C", "2i", 0.0272, 0.4534, 0.2361], ["C", "2i", 0.0888, 0.2956, 0.027], ["C", "2i", 0.1008, 0.7832, 0.0018], ["C", "2i", 0.0929, 0.5551, 0.3468], ["C", "2i", 0.1019, 0.1591, 0.8427], ["C", "2i", 0.1189, 0.0288, 0.312], ["C", "2i", 0.1583, 0.4043, 0.1425], ["C", "2i", 0.2164, 0.9768, 0.2068], ["C", "2i", 0.2926, 0.6074, 0.3653], ["C", "2i", 0.358, 0.4619, 0.1627], ["C", "2i", 0.4247, 0.0232, 0.1729], ["C", "2i", 0.426, 0.5621, 0.2739], ["H", "2i", -0.0095, 0.5954, 0.4174], ["H", "2i", 0.1287, 0.5867, 0.7778], ["H", "2i", 0.1802, 0.1146, 0.3929], ["H", "2i", 0.2366, 0.784, 0.951], ["H", "2i", 0.4367, 0.0996, 0.0849], ["H", "2i", 0.419, 0.3948, 0.7112], ["H", "2i", 0.4613, 0.4284, 0.0903], ["H", "2i", 0.4912, 0.9024, 0.1532], ["H", "2i", 0.5045, 0.1047, 0.2509], ["N", "2i", 0.0903, 0.8702, 0.1207], ["N", "2i", 0.2153, 0.258, 0.9289], ["S", "2i", 0.1309, 0.0505, 0.6942], ["Cl", "2i", 0.3764, 0.7353, 0.5042]], "relaxed_in": "r²SCAN+rVV10", "starting_structure": "a measured one from the Crystallography Open Database"}, "ground_state": {"method": "r²SCAN+rVV10", "program": "dft", "energy_above_hull_meV_per_atom": 275, "magnetic_order": "none"}, "notes_on_the_results": {"notes": ["Every transition is moved up by 0.68 eV, which makes the least direct gap 3.81 eV, as in HSE06. The band gap in HSE06 is 3.73 eV, and without phonons nothing is absorbed between the two.", "The transition across r²SCAN+rVV10's least direct gap, at a point near k = (0.45, 0.26, 0.34), is weak: its Kane energy 2|p|²/m is 0.10 eV, as a mean over polarisations. The first transition at that point whose mean Kane energy is 1 eV or more lies 0.18 eV higher. But absorption is strong just above that gap, so the transition across the least direct gap doesn't describe the edge.", "Some polarisation reaches 1 per μm at 3.81 eV, and at 4.05 eV all of them do, a spread of 0.24 eV. The first polarisation lies at 41° from c and the last at 42° from a, 89° apart.", "Up to 11 eV, the mean ε₂, smoothed by 0.1 eV, has 6 peaks, of which the lowest in energy and the most prominent are 4.5 at 4.0 eV, 6.2 at 4.5 eV, 3.6 at 6.0 eV and 1.8 at 7.8 eV."]}, "run_times": {"this_property": ["HSE06 single point with band energies (50 atoms, 12 k-points, bands at 8 k-points): 34 s on 16 vCPUs (AMD EPYC).", "r²SCAN+rVV10 single point with independent-particle optics (50 atoms, 32 k-points, 16-point k-mesh for the optics, 206 bands, k·p interpolation between the k-points): 55 s on 16 vCPUs (Intel Xeon).", "r²SCAN+rVV10 single point with independent-particle optics (50 atoms, 32 k-points, 1 k-point for the optics, 72 empty bands): 28 s on 16 vCPUs (AMD EPYC).", "Together these used 31 vCPU-minutes."]}}